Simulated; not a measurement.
{"formula": "Ag2CdSiSe2S2", "space_group": "Fmm2", "property": "lattice thermal conductivity", "of": {"temperature_K": 300}, "method": {"name": "the phonons' Boltzmann equation with three-phonon, four-phonon and isotope scattering, and wave-like tunnelling between branches, on forces from r²SCAN", "program": "The DFT code, phono3py 4.13 and FourPhonon 1.3, with our own scripts for the force constants", "known_error": "In our test of r²SCAN near 300 K on 7 crystals with such strongly damped phonons, it was typically a factor of 1.4 from the measured value, and mostly too low."}, "notes": ["Se and S are ordered here on sites with like surroundings, over which a real sample may mix them at random. The conductivity is the ordered model's. Scattering by disorder is left out, so the disordered alloy's may be several times lower, above all where it mixes unlike masses.", "The conductivity is a mean over directions, for the perfect lattice as it is at 0 K, whether or not that survives to this temperature.", "The force constants were fitted to the forces in 178 randomly displaced supercells, with Born charges found by perturbation theory with r²SCAN.", "The strongest bonds set the cubic forces' share, which says little of a loosely held atom.", "The carriers' medians are weighted by the heat that each mode carries, and that of the free path needn't be the product of the other two. These medians follow whichever modes still carry the heat, so more scattering can raise them.", "Branches are counted from the lowest at each wavevector.", "The phonons' mesh has 1,260 wavevectors, and a listed mode's share of the heat is that of all its equivalent wavevectors together. The modes nearest Γ also stand for the longer waves that the mesh misses, so their shares, and those of the lowest frequencies, depend on the mesh. The four-phonon rates are sampled at random, so the lifetime and share of a mode that is scattered mostly that way can be far off.", "Tunnelling between branches is in the conductivity, and is left out of the shares of the heat and of the medians.", "The grains' walls are taken to scatter every phonon. The values by axis within one grain have the bulk crystal's tunnelling.", "Wavevectors q are in the reciprocal axes of the conventional cell.", "The remaining notes are on the crystal's structure and ground state.", "r²SCAN puts Cu's and Ag's filled d levels too high, so such a compound's gap is typically 0.6 to 1.1 eV too narrow, and can close."], "caution": "Some of these results are doubtful; see the notes after them.", "structure": {"cell": {"a": 7.944, "b": 8.165, "c": 11.811}, "sites": [["Ag", "8b", 0.25, 0.25, 0], ["Cd", "4a", 0, 0, 0.2357], ["Si", "4a", 0, 0, 0.7329], ["Se", "8c", 0, 0.2212, 0.8516], ["S", "8d", 0.2168, 0, 0.6246]], "relaxed_in": "r²SCAN", "starting_structure": "a calculated one from the Open Quantum Materials Database"}, "values": {"conductivity_W_per_m_K": 0.58, "conductivity_by_axis_W_per_m_K": {"a": 0.66, "b": 0.63, "c": 0.45}, "isotopically_pure_conductivity_W_per_m_K": 0.58, "conductivity_in_100_nm_grains_W_per_m_K": 0.48, "conductivity_by_axis_within_one_100_nm_grain_W_per_m_K": {"a": 0.53, "b": 0.55, "c": 0.36}, "frequency_below_which_heat_is_carried_in_100_nm_grains_cm-1": {"50%": 33, "90%": 170}, "percent_of_heat_by_the_lowest_three_branches_in_100_nm_grains": 56, "lattice_thermal_diffusivity_mm2_per_s": 0.36, "isochoric_heat_capacity_MJ_per_m3_K": 1.59, "heat_carriers": {"median_free_path_nm": 9.6, "median_speed_km_per_s": 1.3, "median_lifetime_ps": 6.0, "percent_of_heat_capacity_that_carries_half_the_heat": 0.68}, "frequency_below_which_heat_is_carried_cm-1": {"50%": 26, "90%": 140}, "percent_of_heat_by_frequency_cm-1": {"0 to 25": 49, "25 to 50": 25, "50 to 75": 9, "75 to 100": 5, "100 to 125": 0, "125 to 150": 2, "150 to 175": 2, "175 to 200": 2, "200 to 225": 0, "225 to 250": 2, "over 250": 4}, "percent_of_heat_by_branch": {"1": 19, "2": 32, "3": 13, "4": 2, "5": 5, "6": 5, "7 to 24": 23}, "modes_that_carry_the_most_heat": [{"branch": 1, "at": "q = (1/9, 0, 0)", "equivalent_wavevectors": 2, "frequency_cm-1": 6, "speed_km_per_s": 1.4, "lifetime_ps": 230, "percent_of_heat": 4.7}, {"branch": 3, "at": "q = (0, 0, 1/5)", "equivalent_wavevectors": 2, "frequency_cm-1": 22, "speed_km_per_s": 3.7, "lifetime_ps": 20, "percent_of_heat": 4.0}, {"branch": 2, "at": "q = (1/9, 0, 0)", "equivalent_wavevectors": 2, "frequency_cm-1": 11, "speed_km_per_s": 2.3, "lifetime_ps": 63, "percent_of_heat": 3.9}, {"branch": 2, "at": "q = (1/9, 1/7, 0)", "equivalent_wavevectors": 4, "frequency_cm-1": 14, "speed_km_per_s": 1.9, "lifetime_ps": 34, "percent_of_heat": 2.9}, {"branch": 2, "at": "q = (0, 1/7, 0)", "equivalent_wavevectors": 2, "frequency_cm-1": 13, "speed_km_per_s": 2.1, "lifetime_ps": 35, "percent_of_heat": 2.5}, {"branch": 2, "at": "q = (0, 0, 1/5)", "equivalent_wavevectors": 2, "frequency_cm-1": 10, "speed_km_per_s": 1.7, "lifetime_ps": 52, "percent_of_heat": 2.3}, {"branch": 1, "at": "q = (1/9, 1/7, 1/5)", "equivalent_wavevectors": 8, "frequency_cm-1": 13, "speed_km_per_s": 1.3, "lifetime_ps": 28, "percent_of_heat": 2.0}, {"branch": 2, "at": "q = (0, 1/7, 1/5)", "equivalent_wavevectors": 4, "frequency_cm-1": 13, "speed_km_per_s": 1.4, "lifetime_ps": 38, "percent_of_heat": 2.0}], "heat_capacity_weighted_anharmonic_linewidth_percent_of_frequency": 6.4, "cubic_forces_at_classical_thermal_displacements_percent_of_harmonic": 22, "four_phonon_percent_of_heat_carrying_phonons_scattering": 31, "tunnelling_percent_of_conductivity": 21}, "ground_state": {"method": "r²SCAN", "program": "dft", "energy_above_hull_meV_per_atom": 38, "magnetic_order": "none"}, "notes_on_the_results": {"notes": ["The conductivity would be 45% higher without four-phonon scattering, and unchanged in the relaxation-time approximation.", "Our own correction for the longest sound waves, which phono3py's mesh samples poorly, gives 11% of the conductivity.", "Tunnelling isn't calculated again for the mean values without four-phonon scattering, with one isotope of each element and in grains, but is held at 0.12 W/(m K).", "By the fitted force constants, the lowest optical mode at Γ is 31 cm⁻¹, with 52% of its kinetic energy on Ag, 26% on Cd and 19% on Se; and the lowest mode of the waves that double the cell, at the zone-boundary point q = (0, 1, 0), is 17 cm⁻¹, with 76% of its kinetic energy on Ag and 20% on Se. Under 40 cm⁻¹ the fit can be off by tens of cm⁻¹, and can hide a weak instability.", "At 300 K its phonons are strongly damped. Heat then also shifts their frequencies, which is left out, and can change the value by a third or more.", "A separate calculation of its harmonic spectrum, by frozen waves, found no imaginary mode at its own wavevectors."]}, "run_times": {"this_property": ["Drawing of randomly displaced supercells: 2 s on 4 vCPUs (AMD EPYC).", "r²SCAN single point, 100 runs: from 10 s to 35 s (both of those: 40 atoms, 9 k-points) on 16 vCPUs, summing to 29 min.", "r²SCAN single point, 82 runs: from 18 s (24 atoms, 9 k-points) to 39 s (32 atoms, 9 k-points) on 4 vCPUs (AMD EPYC), summing to 39 min.", "r²SCAN DFPT permittivity and Born charges with their ground state (8 atoms, 128 k-points, 432-point k-mesh for the density and further k-points of its own for the field's response): 74 s on 16 vCPUs (AMD EPYC).", "phono3py and FourPhonon, phonon Boltzmann transport with three-phonon scattering and randomly sampled four-phonon processes, after a fit of force constants to given forces (8 atoms, 1,260 three-phonon q-points): 8.4 min on 16 vCPUs (AMD EPYC).", "Together these used 13 vCPU-hours."]}}